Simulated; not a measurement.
{"formula": "AuTi5N4", "space_group": "R-3m", "property": "orbital make-up of the electronic states", "method": {"name": "r²SCAN, with Löwdin's projections of the states", "program": "our DFT code", "known_error": "In our tests on 61 crystals, our DFT code and VASP agreed within 0.05 eV on a centre and 1 point on a share nine times in ten, but another choice of orbitals often changes a share by 10 to 60% of itself, and typically moves a centre by 0.1 eV, or by 0.3 for an early metal's d and 0.7 for a metal's p."}, "notes": ["Our DFT code projects the states on free atoms' orbitals, made orthogonal by Löwdin's method, and our own script averages over energy, so counts and shares are approximate.", "A shell's centre is the mean energy of the middle 80% of its filled states, over all its element's atoms, and its marks are the means around their 10% and 90% points. Its count includes its share of the bonds, so a formally empty shell has one too.", "What a shell has below the lowest energy that is counted, as in the 2s bands of N, O and F, is left out, so its count can be short.", "Energies are from the Fermi level, and states are counted down to −12 eV. A shell may have gaps between its marks, so its centre is a mean and needn't be a level. Weight in a distant band can pull a mark far out, and the centre too.", "Densities of states are of both spins, and are converged to about 5%, except beside narrow peaks and in dips. Those at the Fermi level are averaged over about 0.1 eV, so beside a steep edge they take in its tail.", "The rest of the states lies in shells that aren't named, such as most elements' outer s, or in no orbital, as between the atoms. Most metals' empty p shells aren't projected on, so their neighbours' counts and shares take in part of that weight.", "These states are calculated without spin–orbit coupling, which would split Au 5d."], "structure": {"cell": {"a": 3.008, "c": 42.216}, "sites": [["Au", "3a", 0, 0, 0], ["Ti", "3b", 0, 0, 0.5], ["Ti", "6c", 0, 0, 0.1086], ["Ti", "6c", 0, 0, 0.28], ["N", "6c", 0, 0, 0.1953], ["N", "6c", 0, 0, 0.4128]], "relaxed_in": "r²SCAN", "starting_structure": "a calculated one, made by putting other elements into a structure from the Materials Project or the Crystallography Open Database and relaxing it with the learned potential PET-OMat"}, "values": {"filled_shells": {"Au 5d": {"electrons_per_atom": 9.6, "centre_eV": -4.83, "lower_mark_eV": -6.1, "upper_mark_eV": -3.0}, "Ti 3d": {"electrons_per_atom": 2.6, "centre_eV": -3.49, "lower_mark_eV": -6.6, "upper_mark_eV": -0.4}, "N 2p": {"electrons_per_atom": 4.2, "centre_eV": -5.64, "lower_mark_eV": -7.2, "upper_mark_eV": -4.1}}, "states_at_the_fermi_level_per_eV_per_atom": 0.61, "mean_states_per_eV_per_atom_in_ranges_from_the_fermi_level": {"−1.5 to 0 eV": 0.43, "−0.3 to 0 eV": 0.45, "0 to 0.3 eV": 0.58, "0 to 1.5 eV": 0.67}, "shares_at_the_fermi_level_percent": {"Ti 3d": 83, "N 2p": 10, "Au 5d": 3, "the rest": 5}, "states_at_the_fermi_level_per_eV_per_atom_of_its_element": {"Au 5d": 0.15, "Ti 3d": 1.01, "N 2p": 0.15}}, "ground_state": {"method": "r²SCAN", "program": "our DFT code", "energy_above_hull_meV_per_atom": 30, "magnetic_order": "none"}, "notes_on_the_results": {"notes": ["Within 1.5 eV of the Fermi level the density of states, per eV and atom and averaged over about 0.1 eV, is highest (0.97) at the upper end of that range. Within 1.5 eV of the Fermi level it is lowest (0.35) at −1.00 eV."]}, "run_times": {"this_property": ["Our DFT code, r²SCAN single point with density of states (10 atoms, 14×14×14 k-mesh, 25×25×25 k-mesh for the density of states): 58 s on 16 vCPUs (AMD EPYC)."]}}